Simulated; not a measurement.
{"formula": "LaRhSe3", "space_group": "Pnma", "property": "spin–orbit splittings at the band edges", "method": {"name": "r²SCAN with spin–orbit coupling", "program": "dft", "known_error": "In our tests on 11 semiconductors with no atom heavier than tellurium, r²SCAN's split-off energies were typically 5% under the measured ones (in Carrier and Wei, arXiv:cond-mat/0403409), while its gaps are usually too narrow, and its spin splittings have had only one test against measurement (Sakano et al., arXiv:1205.3005)."}, "notes": ["The bands, and so the gap, were made self-consistent with spin–orbit coupling, with no atom moved.", "The crystal has an inversion, which with time reversal keeps every level twofold, so no band's spins are split.", "Coordinates of k are in the reciprocal axes of the conventional cell."], "caution": "The crystal's structure or ground state is in some doubt; see the notes after the results.", "structure": {"cell": {"a": 8.174, "b": 3.999, "c": 13.646}, "sites": [["La", "4c", 0.1051, 0.25, 0.1707], ["Rh", "4c", 0.329, 0.25, 0.951], ["Se", "4c", -0.0003, 0.25, 0.3994], ["Se", "4c", 0.1804, 0.25, 0.7884], ["Se", "4c", 0.3444, 0.25, 0.501]], "relaxed_in": "r²SCAN", "starting_structure": "a calculated one from the Open Quantum Materials Database"}, "values": {"r²SCAN_gap_without_the_coupling_eV": 0.4, "r²SCAN_gap_with_the_coupling_eV": 0.34, "valence_top_at": "Γ", "conduction_bottom_at": "near k = (0, 0.31, 0.42)", "valence_spin_splitting_meV": 0, "valence_spin_splitting_coefficient_α_eV_Å": 0, "conduction_spin_splitting_meV": 0, "conduction_spin_splitting_coefficient_α_eV_Å": 0}, "ground_state": {"method": "r²SCAN", "program": "dft", "energy_above_hull_meV_per_atom": 4, "magnetic_order": "none"}, "notes_on_the_results": {"notes": ["Without the coupling, neither edge is a threefold level that lies clear of the other bands, so no split-off energy is given.", "The remaining notes are on the crystal's structure and ground state.", "In r²SCAN, a gap as narrow as this crystal's is often half the real one, or less."]}, "run_times": {"this_property": ["r²SCAN+SOC single point with band energies (20 atoms, 36 k-points, with a search for the band edges over many further k-points): 58 s on 16 vCPUs (AMD EPYC)."]}}